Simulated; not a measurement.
{"formula": "Se2S", "space_group": "P1", "property": "effective masses", "method": {"name": "r²SCAN+rVV10 without spin–orbit coupling or phonons, as the bare bands' conductivity masses, averaged over each edge's carriers at 300 K", "program": "The DFT code and BoltzTraP2 26.3.1", "known_error": "In our tests against HSE06 with spin–orbit coupling, r²SCAN's mean masses were 8% off for the electrons of 12 semiconductors and 13% off for the holes of nine, which were mostly too light."}, "notes": ["A carrier's mass is the harmonic mean over directions.", "The distance to the next band is the least at one k-point, among the states within 0.1 eV of the edge.", "Coordinates of k are in the reciprocal axes of the conventional cell.", "The remaining notes are on the crystal's structure and ground state.", "The gap in r²SCAN+rVV10 is typically 20 to 30% too narrow, by our tests."], "caution": "The crystal's structure or ground state is in some doubt; see the notes after the results.", "structure": {"cell": {"a": 4.681, "b": 4.646, "c": 8.367, "alpha": 86.82, "beta": 70.66, "gamma": 85.27}, "sites": [["Se", "1a", 0, 0, 0], ["Se", "1a", -0.0009, 0.3594, 0.3966], ["Se", "1a", 0.3167, 1.0237, 0.4926], ["Se", "1a", 0.7984, 0.6817, 0.8636], ["S", "1a", 0.6353, 0.3498, 0.0663], ["S", "1a", 0.5599, 0.3081, 0.5997]], "relaxed_in": "r²SCAN+rVV10", "starting_structure": "a calculated one from the Alexandria database"}, "values": {"electron_mass_mₑ": 1.4, "electron_masses_by_direction_mₑ": {"at 9° from [1−10]": 0.83, "at 5° from [110]": 1.4, "at 9° from the normal to the ab plane": 5.2}, "electron_density_of_states_mass_mₑ": 2.8, "effective_density_of_conduction_states_at_300_K_per_cm3": 1.2e+20, "conduction_bottom_at": "near k = (0.46, 0.01, 0.16)", "distance_to_the_next_conduction_band_eV": 0.25, "hole_mass_mₑ": 0.91, "hole_masses_by_direction_mₑ": {"at 26° from [110]": 0.55, "at 28° from the normal to the ac plane": 0.89, "at 16° from c": 3.0}, "hole_density_of_states_mass_mₑ": 1.7, "effective_density_of_valence_states_at_300_K_per_cm3": 5.5e+19, "valence_top_at": "near k = (−0.43, 0.46, 0.18)", "distance_to_the_next_valence_band_eV": 0.21}, "ground_state": {"method": "r²SCAN+rVV10", "program": "dft", "energy_above_hull_meV_per_atom": 56, "magnetic_order": "none"}, "notes_on_the_results": {"notes": ["The conduction band comes within 0.02 eV of its bottom at the zone-boundary point k = (0.5, 0, 0) too.", "The remaining notes are on the crystal's structure and ground state.", "The crystal's relaxation moved far from the starting structure.", "Another structure of this formula, one built by analogy with a form of TeSe₂, in space group C2, lies 20 meV per atom below the crystal."]}, "run_times": {"this_property": ["r²SCAN+rVV10 single point with band energies, 5 runs (6 atoms, 60 k-points): from 11 s (bands at 265 k-points) to 14 s (bands at 320 k-points) on 16 vCPUs (AMD EPYC), summing to 62 s.", "r²SCAN+rVV10 single point with band energies (6 atoms, 60 k-points, bands at 2 k-points): 13 s on 4 vCPUs (AMD EPYC).", "BoltzTraP2, band interpolation and Boltzmann transport (6 atoms, 5 bands, 679 irreducible k-points): 16 s on 4 vCPUs (AMD EPYC).", "Together these used 18 vCPU-minutes."]}}